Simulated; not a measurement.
{"formula": "Ti8PdSn2", "space_group": "C2/m", "property": "orbital make-up of the electronic states", "method": {"name": "r²SCAN, with Löwdin's projections of the states", "program": "our DFT code", "known_error": "In our tests on 61 crystals, our DFT code and VASP agreed within 0.05 eV on a centre and 1 point on a share nine times in ten, but another choice of orbitals often changes a share by 10 to 60% of itself, and typically moves a centre by 0.1 eV, or by 0.3 for an early metal's d and 0.7 for a metal's p."}, "notes": ["Our DFT code projects the states on free atoms' orbitals, made orthogonal by Löwdin's method, and our own script averages over energy, so counts and shares are approximate.", "A shell's centre is the mean energy of the middle 80% of its filled states, over all its element's atoms, and its marks are the means around their 10% and 90% points. Its count includes its share of the bonds, so a formally empty shell has one too.", "Energies are from the Fermi level, and states are counted down to −12 eV, or −17 for Ti 3d, Sn 5s and Sn 5p. A shell may have gaps between its marks, so its centre is a mean and needn't be a level. Weight in a distant band can pull a mark far out, and the centre too.", "Densities of states are of both spins, and are converged to about 5%, except beside narrow peaks and in dips. Those at the Fermi level are averaged over about 0.1 eV, so beside a steep edge they take in its tail.", "The rest of the states lies in shells that aren't named, such as most elements' outer s, or in no orbital, as between the atoms. Most metals' empty p shells aren't projected on, so their neighbours' counts and shares take in part of that weight.", "These states are calculated without spin–orbit coupling, which would split Sn 5p.", "The remaining notes are on the crystal's structure and ground state.", "r²SCAN can give a metal moments that are too large, or that the real one lacks, and can choose the wrong order."], "caution": "The crystal's structure or ground state is in some doubt; see the notes after the results.", "values": {"filled_shells": {"Ti 3d": {"electrons_per_atom": 2.9, "centre_eV": -1.32, "lower_mark_eV": -3.6, "upper_mark_eV": -0.4}, "Pd 4d": {"electrons_per_atom": 9.2, "centre_eV": -3.79, "lower_mark_eV": -4.4, "upper_mark_eV": -2.2}, "Sn 5s": {"electrons_per_atom": 1.4, "centre_eV": -8.21, "lower_mark_eV": -9.0, "upper_mark_eV": -4.6}, "Sn 5p": {"electrons_per_atom": 3.3, "centre_eV": -3.13, "lower_mark_eV": -4.9, "upper_mark_eV": -1.1}}, "states_at_the_fermi_level_per_eV_per_atom": 0.86, "mean_states_per_eV_per_atom_in_ranges_from_the_fermi_level": {"−1.5 to 0 eV": 1.17, "−0.3 to 0 eV": 0.67, "0 to 0.3 eV": 0.94, "0 to 1.5 eV": 1.07}, "shares_at_the_fermi_level_percent": {"Ti 3d": 80, "Pd 4d": 4, "Sn 5p": 4, "Sn 5s": 1, "the rest": 11}, "states_at_the_fermi_level_per_eV_per_atom_of_its_element": {"Ti 3d": 0.94, "Pd 4d": 0.42, "Sn 5s": 0.051, "Sn 5p": 0.17}}, "structure": {"cell": {"a": 15.427, "b": 4.663, "c": 5.407, "beta": 91.94}, "sites": [["Ti", "4i", 0.0852, 0, 0.5596], ["Ti", "4i", 0.1654, 0, 0.119], ["Ti", "4i", 0.2672, 0, 0.6602], ["Ti", "4i", 0.4559, 0, 0.7196], ["Pd", "2a", 0, 0, 0], ["Sn", "4i", 0.3511, 0, 0.19]], "relaxed_in": "r²SCAN", "starting_structure": "a calculated one from the Alexandria database"}, "ground_state": {"method": "r²SCAN", "program": "our DFT code", "energy_above_hull_meV_per_atom": 64, "magnetic_order": "antiferromagnetic"}, "notes_on_the_results": {"notes": ["Within 1.5 eV of the Fermi level the density of states, per eV and atom and averaged over about 0.1 eV, is highest (1.69) at −0.85 eV. It stays above half of that from −1.48 to −0.38 eV. Within 1.5 eV of the Fermi level it is lowest (0.59) at −0.25 eV.", "The remaining notes are on the crystal's structure and ground state.", "Against the structure on which the magnetic orders were first compared, the lowest one's relaxation strains the crystal by up to 1.4% and shifts atoms by up to 0.06 Å."]}, "run_times": {"this_property": ["Our DFT code, r²SCAN single point with density of states (11 atoms, 448 k-points, 2,700-point k-mesh for the density of states, spin-polarised): 5.2 min on 16 vCPUs (AMD EPYC)."]}}